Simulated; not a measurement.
{"formula": "Ag2CuPtO4", "space_group": "P2/m", "property": "effective masses", "method": {"name": "r²SCAN without spin–orbit coupling or phonons, as the bare bands' conductivity masses, averaged over each edge's carriers at 300 K", "program": "The DFT code and BoltzTraP2 26.3.1", "known_error": "We have no test on magnets, whose masses depend strongly on the functional."}, "notes": ["A carrier's mass is the harmonic mean over directions.", "The distance to the next band is the least at one k-point, among the states within 0.1 eV of the edge.", "The moments are held in their order, which a real crystal may have lost at 300 K. Another order, even of nearly the same energy, can halve or double a heavy mass.", "The remaining notes are on the crystal's structure and ground state.", "r²SCAN can choose the wrong magnetic order, or give one to a crystal that really has none."], "caution": "Some of these results are doubtful; see the notes after them.", "values": {"electron_mass_mₑ": 0.73, "electron_masses_by_direction_mₑ": {"along b": 0.51, "at 10° from [101]": 0.64, "at 9° from [10−1]": 1.8}, "electron_density_of_states_mass_mₑ": 1.2, "effective_density_of_conduction_states_at_300_K_per_cm3": 3.3e+19, "distance_to_the_next_conduction_band_of_its_spin_eV": 0.28, "hole_mass_mₑ": 2.1, "hole_masses_by_direction_mₑ": {"along b": 1.6, "along a": 1.6, "normal to the ab plane": 6.3}, "hole_density_of_states_mass_mₑ": 4.0, "effective_density_of_valence_states_at_300_K_per_cm3": 2e+20, "distance_to_the_next_valence_band_of_its_spin_eV": 0.0}, "structure": {"cell": {"a": 6.395, "b": 3, "c": 6.293, "beta": 119.45}, "sites": [["Ag", "1a", 0, 0, 0], ["Ag", "1d", 0.5, 0, 0], ["Cu", "1c", 0, 0, 0.5], ["Pt", "1h", 0.5, 0.5, 0.5], ["O", "2m", 0.3675, 0, 0.2578], ["O", "2n", 0.2085, 0.5, 0.5423]], "relaxed_in": "r²SCAN", "starting_structure": "a calculated one, made by putting other elements into a structure from the Materials Project or the Crystallography Open Database and relaxing it with the learned potential PET-OMat"}, "ground_state": {"method": "r²SCAN", "program": "dft", "energy_above_hull_meV_per_atom": 0, "magnetic_order": "antiferromagnetic"}, "notes_on_the_results": {"notes": ["The gap of these bands, 0.80 eV, is well under HSE06's, 1.82, but HSE06 can overstate the gaps of such compounds, so either may be the nearer.", "The magnetic cell is twice as large as the crystal's primitive cell. That folds the bands, so the next band can be the same one, brought from another wavevector.", "The remaining notes are on the crystal's structure and ground state.", "Without a U, the gap in r²SCAN of a compound with moments on an open d shell can be several times too narrow."]}, "run_times": {"this_property": ["r²SCAN single point with band energies, 6 runs (16 atoms, 480 k-points, spin-polarised): from 29 s (bands at 10 k-points) to 66 s (bands at 320 k-points) on 16 vCPUs (AMD EPYC), summing to 5.0 min.", "BoltzTraP2, band interpolation and Boltzmann transport (16 atoms, 12 bands, 596 irreducible k-points): 27 s on 4 vCPUs (AMD EPYC).", "Together these used 82 vCPU-minutes."]}}